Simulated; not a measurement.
{"formula": "Hf3N4", "space_group": "C2/m", "property": "quasiparticle band gap", "method": {"name": "G₀W₀ from r²SCAN, without phonons or spin–orbit coupling, but for the values that name the coupling", "program": "dft", "known_error": "In our tests on nine chalcogenides, nitrides and silicides of early transition metals, G₀W₀ from r²SCAN missed the measured gap by 0.15 eV on average, and was usually too wide."}, "notes": ["For the gap with spin–orbit coupling, each band edge is moved as the coupling moves it in r²SCAN.", "The DFT code gives the quasiparticle levels, and our own scripts extrapolate them in plane waves and k-points and interpolate them onto a denser mesh of k-points.", "Coordinates of k are in the reciprocal axes of the conventional cell."], "caution": "Some of these results are doubtful; see the notes after them.", "structure": {"cell": {"a": 10.579, "b": 3.201, "c": 5.631, "beta": 105.48}, "sites": [["Hf", "2a", 0, 0, 0], ["Hf", "4i", 0.2272, 0, 0.7262], ["N", "4i", 0.1547, 0, 0.3401], ["N", "4i", 0.3799, 0, 0.1098]], "relaxed_in": "r²SCAN", "starting_structure": "a calculated one from the Open Quantum Materials Database"}, "values": {"band_gap_eV": 1.93, "gap_type": "indirect, but nearly direct", "valence_top_at": "zone-boundary point k = (1, 0, −0.5)", "conduction_bottom_at": "near k = (0.94, 0, −0.32)", "least_direct_gap_eV": 1.96, "least_direct_gap_at": "zone-boundary point k = (1, 0, −0.5)", "numerical_error_eV": 0.07, "quasiparticle_weight_at_valence_top": 0.77, "quasiparticle_weight_at_conduction_bottom": 0.8, "gap_between_the_same_states_in_r²SCAN_eV": 1.3, "gap_between_the_same_states_with_bare_exchange_eV": 7.8, "band_gap_with_spin_orbit_eV": 1.93, "least_direct_gap_with_spin_orbit_eV": 1.97}, "measured": ["Measured on Hf3N4 (cubic (c-Hf3N4), I-43d): band gap 1.8 eV.", "Measured on Hf3N4 (cubic Th3P4 type, I-43d): band gap 1.8 eV (nearly direct; spectroscopy combined with theory, soft X-ray spectroscopy).", "Measured on Hf3N4 (I-43d): band gap 1.8 eV (at an unstated temperature, by x-ray absorption and emission)."], "ground_state": {"method": "r²SCAN", "program": "dft", "energy_above_hull_meV_per_atom": 0, "band_gap_eV": 1.3, "band_gap_with_spin_orbit_eV": 1.31, "magnetic_order": "none"}, "notes_on_the_results": {"notes": ["At their nearest, the two edges' k-points lie 0.21 Å⁻¹ apart.", "Other k-points, in another valley or along a flat band, lie so near an edge in energy that whether the gap is direct is too close to tell. Taken at face value, the valence band is 0.05 eV lower at Γ than at the zone-boundary point k = (1, 0, −0.5).", "On 135 k-points, with the screening and the empty bands cut off at 100 eV, G₀W₀'s gap is an unconverged 1.65 eV. Extrapolating the mesh, from 80 and 135 points, changes that by −0.01 eV. Extrapolating the basis, by runs with harder PAW files and cutoffs of up to 260 eV on a coarser mesh, and by a remainder that is fitted to higher cutoffs in small cells, changes it by +0.28 eV. An edge lies between the mesh's points, where the correction is interpolated. The numerical error is about ±0.07 eV, mostly from the basis.", "Spin–orbit coupling changes r²SCAN's gap by under 0.02 eV."]}, "run_times": {"this_property": ["G₀W₀@r²SCAN quasiparticle energies with their ground state, 2 runs (7 atoms, 258 bands, 100 eV screening cutoff): 10 s (80 k-points) and 23 s (135 k-points) on 16 vCPUs (AMD EPYC).", "G₀W₀@r²SCAN quasiparticle energies with their ground state, 4 runs (7 atoms, 12 k-points): from 9 s (258 bands, 100 eV screening cutoff) to 36 s (924 bands, 260 eV screening cutoff) on 4 vCPUs (AMD EPYC), summing to 73 s.", "r²SCAN single point with band energies, 2 runs (7 atoms, 108 k-points): 5 s (bands at 2 k-points) and 8 s (bands at 65 k-points) on 4 vCPUs (AMD EPYC).", "r²SCAN+SOC single point with band energies (7 atoms, 108 k-points, with a search for the band edges over many further k-points): 11 s on 16 vCPUs (AMD EPYC).", "Together these used 17 vCPU-minutes."]}}